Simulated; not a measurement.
{"formula": "Sr3Ni6Sb4P2", "space_group": "Immm", "property": "band gap", "method": {"name": "HSE06, without phonons or spin–orbit coupling", "program": "dft", "known_error": "In our tests HSE06 closed several narrow gaps, of up to 0.3 eV, and an optical one of 0.75 eV. A zero can also be false where the real crystal has a lower symmetry."}, "structure": {"cell": {"a": 4.192, "b": 10.709, "c": 12.883}, "sites": [["Sr", "2a", 0, 0, 0], ["Sr", "4i", 0, 0, 0.3338], ["Ni", "4h", 0, 0.2127, 0.5], ["Ni", "8l", 0, 0.2706, 0.1338], ["Sb", "8l", 0, 0.3464, 0.3273], ["P", "4g", 0, 0.3895, 0]], "relaxed_in": "r²SCAN", "starting_structure": "a calculated one, made by putting other elements into a structure from the Materials Project or the Crystallography Open Database and relaxing it with the learned potential PET-OMat"}, "values": {"band_gap_eV": 0.0, "band_gap_with_spin_orbit_eV": null}, "ground_state": {"method": "r²SCAN", "program": "dft", "energy_above_hull_meV_per_atom": 63, "band_gap_eV": 0.0, "band_gap_with_spin_orbit_eV": 0.0, "magnetic_order": "none"}, "notes_on_the_results": {"notes": ["HSE06 with spin–orbit coupling wasn't run, since so plain a metal would have no gap with it either."]}, "run_times": {"this_property": ["HSE06 single point with band energies (15 atoms, 81 k-points, bands at 9 k-points): 2.1 min on 16 vCPUs (Intel Xeon)."]}}